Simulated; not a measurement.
{"formula": "CaB3O4(OH)3·H2O", "space_group": "P2_1", "property": "elastic stiffness", "method": {"name": "r²SCAN, from the stresses under small strains with the atoms relaxed, at 0 K", "program": "dft", "known_error": "In our tests of r²SCAN on semiconductors and insulators without moments, the bulk modulus was typically 6% from the measured one (167 crystals), and the shear modulus 4%, mostly too high (57)."}, "notes": ["The remaining notes are on the crystal's structure and ground state.", "The gap in r²SCAN is typically 20 to 30% too narrow, by our tests."], "caution": "Some of these results are doubtful; see the notes after them.", "structure": {"cell": {"a": 6.063, "b": 11.202, "c": 8.726, "beta": 110.3}, "sites": [["Ca", "2a", 0.2358, 0.0015, 0.3842], ["Ca", "2a", 0.239, 0.0824, 0.8854], ["H", "2a", 0.1549, 0.7168, 0.1372], ["H", "2a", 0.178, 0.3989, 0.5613], ["H", "2a", 0.1946, 0.2674, 0.3209], ["H", "2a", 0.2017, 0.8176, 0.8279], ["H", "2a", 0.2664, 0.3255, 0.8168], ["H", "2a", 0.3627, 0.2131, 0.1682], ["H", "2a", 0.3636, 0.8759, 0.6687], ["H", "2a", 0.4775, 0.2728, 0.5396], ["H", "2a", 0.4721, 0.8186, 0.0513], ["H", "2a", 0.4686, 0.7974, 0.2805], ["B", "2a", -0.0019, 0.7438, 0.5289], ["B", "2a", 0.0008, 0.3467, 0.0279], ["B", "2a", 0.1828, 0.5116, 0.9184], ["B", "2a", 0.185, 0.5858, 0.4149], ["B", "2a", 0.3366, 0.4658, 0.212], ["B", "2a", 0.3361, 0.6255, 0.7113], ["O", "2a", 0.01, 0.7293, 0.0473], ["O", "2a", 0.0135, 0.9451, 0.0907], ["O", "2a", 0.0128, 0.1497, 0.5938], ["O", "2a", 0.0278, 0.3627, 0.5467], ["O", "2a", 0.1831, 0.5424, 0.2687], ["O", "2a", 0.1825, 0.551, 0.7709], ["O", "2a", 0.1989, 0.2164, 0.4139], ["O", "2a", 0.206, 0.8687, 0.9209], ["O", "2a", 0.224, 0.3503, 0.1636], ["O", "2a", 0.227, 0.7412, 0.6619], ["O", "2a", 0.3617, 0.5257, 0.0635], ["O", "2a", 0.3572, 0.5634, 0.5623], ["O", "2a", 0.4053, 0.276, 0.8592], ["O", "2a", 0.4003, 0.8091, 0.3665], ["O", "2a", 0.4286, 0.1329, 0.1684], ["O", "2a", 0.4285, 0.9565, 0.6677]], "relaxed_in": "r²SCAN", "starting_structure": "a calculated one from the Materials Project"}, "values": {"bulk_modulus_GPa": null, "shear_modulus_GPa": null, "young_modulus_GPa": null, "poisson_ratio": null, "elastically_stable": null, "elastic_constants_GPa": null, "density_g_per_cm3": 2.46}, "measured": ["Measured on Ca2B6O11(H2O)5 (colemanite, phase I, P21/c): density 2.42 g/cm³ (298 K).", "Measured on CaB3O4(OH)3(H2O) (colemanite, P21/c): density 2.423 g/cm³."], "ground_state": {"method": "r²SCAN", "program": "dft", "energy_above_hull_meV_per_atom": 1, "magnetic_order": "none"}, "notes_on_the_results": {"notes": ["A strain of about 1% moves atoms by up to 0.15 Å, too far for the stresses to be taken as linear in it, so there are no reliable elastic constants. The crystal is very soft along that motion, or unstable. Atoms of the site H5, counting that element's sites in the structure's order, move furthest, one of them roughly along c, under the strain ε₅ = +1.5%, ε₆ = −1.5% (x along a and y in the plane of a and b).", "A linear fit to the stresses all the same gives, in GPa, C₁₁ = 105, C₁₂ = 47.1, C₁₃ = 49.2, C₂₂ = 99.7, C₂₃ = 51.1, C₃₃ = 172, C₄₄ = 28.2, C₅₅ = 39.8, C₆₆ = 52.0, C₁₅ = 4.5, C₂₅ = −10.6, C₃₅ = −2.1, C₄₆ = 3.1 (atoms relaxed under strains of about 1%, x along a and y in the plane of a and b). Hill's mean of those gives a bulk modulus of 72.4 GPa and a shear modulus of 37.3 GPa. These numbers may be far off, and don't count as results."]}, "run_times": {"this_property": ["r²SCAN relaxation in a fixed cell for the elastic constants, 8 runs (68 atoms, 40 k-points): from 92 s to 3.1 min (both of those: 7 steps) on 16 vCPUs (Intel Xeon), summing to 19 min."]}}